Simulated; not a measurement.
{"formula": "Li2Y2Ge3", "space_group": "Cmcm", "property": "optical response and colour of a metal", "method": {"name": "r²SCAN", "program": "dft", "known_error": "In our tests on 21 metals, its reflectance near 633 nm missed the measured one by 4 percentage points in the median, but by 19 to 28 in copper, TiN and AuAl₂, and in an earlier test by 38 in VN."}, "notes": ["The spectrum is that of independent particles, without local fields or spin–orbit coupling. The free electrons' damping isn't calculated, but taken as 0.1 eV. The transitions between bands are smeared by 0.1 eV, and their lifetimes, which would smooth peaks and dips, are left out.", "A reflectance is a flat surface's at normal incidence, and the colour is that of its mirror reflection in daylight. They and ε are means over polarisations. The film is free-standing and has that mean ε, and the sunlight is AM1.5G. The sphere is far smaller than the wavelength, and a value for a range is a mean over photon energy.", "The lowest plasmon is taken as the first energy at which ε₁ rises through zero with an ε₂ under 2, or under 5 if that zero is sharp. The strongest peak of energy loss can lie far higher. Over 8 eV ε₁ often grazes zero, so the plasmon can be many eV wide, and another zero could have counted. Its energy hasn't been tested against measurement."], "values": {"unscreened_plasma_energy_of_free_electrons_eV": 2.27, "least_unscreened_plasma_energy_over_polarisations_eV": 1.46, "polarisation_of_plasmon_and_onset": "along a", "lowest_plasmon_eV": 15.11, "interband_onset_eV": null, "reflectance_percent": {"450 nm": 47, "550 nm": 47, "633 nm": 47, "650 nm": 46}, "permittivity_at_633_nm": {"ε1": 10, "ε2": 19}, "interband_ε2": {"0.5 eV": 39, "0.75 eV": 25, "1 eV": 18, "1.25 eV": 15, "1.5 eV": 15, "2 eV": 19, "3 eV": 15, "5 eV": 9.4}, "colour_CIELAB": {"L*": 75, "a*": -1, "b*": 1, "C*": 1}, "sunlight_absorbed_by_an_opaque_piece_percent": 52, "daylight_through_a_10_nm_film_percent": 23, "width_of_hyperbolic_range_eV": 0.0, "absorption_of_a_small_sphere_in_water_um2_per_um3": {"400 to 700 nm": 12, "700 to 1350 nm": 6.0}, "mean_interband_ε2_from_800_to_2500_nm": 21}, "structure": {"cell": {"a": 4.311, "b": 18.269, "c": 6.793}, "sites": [["Li", "8f", 0, 0.1924, 0.0613], ["Y", "4c", 0, 0.3437, 0.25], ["Y", "4c", 0, 0.5537, 0.25], ["Ge", "4c", 0, 0.7213, 0.25], ["Ge", "8f", 0, 0.063, 0.5648]], "relaxed_in": "r²SCAN", "starting_structure": "a calculated one, made by putting other elements into a structure from the Materials Project or the Crystallography Open Database and relaxing it with the learned potential PET-OMat"}, "ground_state": {"method": "r²SCAN", "program": "dft", "energy_above_hull_meV_per_atom": 0, "magnetic_order": "none"}, "notes_on_the_results": {"notes": ["The free electrons' plasma energy is 2.27 eV (2.6 along a, 1.5 along b and 2.5 along c). The plasmon is given for light polarised along a, where the crystal conducts best. That polarisation's ε₁ first rises through zero at 1.18 eV, but with an ε₂ of 13 that is too damped to count as a plasmon. The lowest zero that is sharp, or has little loss, is the plasmon at 15.11 eV.", "Up to 8 eV, the mean ε₂ of the transitions between bands has a local peak of 20 at 2.1 eV. For light polarised along a, the ε₂ of the transitions between bands is already over 1 at 0.3 eV, the lowest energy that is looked at, so no onset is given. A clear window, in which it stays under 1 just above the plasmon, is looked for only where the plasmon lies under 5 eV.", "At 633 nm, by axis, ε is 7.6 + 11i along a, 9.2 + 24i along b and 15 + 22i along c. Depending on the polarisation, it reflects 37% along a, 52% along b and 50% along c, a contrast of 15 points.", "The absorption of a small sphere of it in water has no strong, clear peak between 0.5 and 5 eV, but rises to 57 μm² per μm³ by 5 eV. The sphere's plasmon needs ε₁ near −3.5 and a small ε₂.", "From 2.77 eV to 4.33 eV, ε₁ is negative for one polarisation and positive for another, and that is the widest of several such stretches. But to count as hyperbolic it has to be larger in size than ε₂ in both, and no such range is 0.05 eV wide. Within that stretch it comes nearest at 3.51 eV, where ε is 3.1 + 12i along a, 2.4 + 13i along b and −3.7 + 14i along c."]}, "run_times": {"this_property": ["r²SCAN single point with independent-particle optics (14 atoms, 240 k-points, 120-point k-mesh for the optics, 169 bands, k·p interpolation between the k-points): 3.6 min on 4 vCPUs (Intel Xeon)."]}}